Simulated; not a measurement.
{"formula": "CaI2", "space_group": "P-3m1", "property": "an insulator's quasiparticle gap, as photoemission measures it", "method": {"name": "G₀W₀, starting from the crystal as relaxed in r²SCAN+rVV10", "program": "dft", "settings": {"start": "PBE"}, "as_run": ["G₀W₀ from PBE, by the DFT code, on the structure that r²SCAN+rVV10 relaxed in the DFT code, with the screening's full dependence on frequency and without spin–orbit coupling or phonons."], "by_quantity": ["band gap, least direct gap: G₀W₀ from PBE"], "in_general": "One step of many-body perturbation theory corrects a starting functional's band edges for screened exchange and correlation. Excitons, phonons and spin–orbit coupling, which usually lower absorption edges, are left out. Started from r²SCAN it averaged 0.1 eV above 24 simple solids' measured gaps, and started from HSE06 0.3, scattering by 0.2. From r²SCAN, shallow filled d levels left gaps too narrow, by 1.4 eV in CuCl and 0.5 in ZnO, probably partly because our basis is incomplete. The DFT code calculates the quasiparticle levels. Our own scripts extrapolate them in plane waves and k-points, interpolate the corrections onto the crystal's denser bands, and for heavy atoms may estimate spin–orbit coupling from its effect in r²SCAN.", "caveats": ["One step of GW depends on its start. From PBE it usually leaves gaps too narrow, most with shallow filled d levels, or where it more than doubles PBE's gap."]}, "notes": ["G₀W₀ from PBE, by the DFT code, on the structure that r²SCAN+rVV10 relaxed in the DFT code, with the screening's full dependence on frequency and without spin–orbit coupling or phonons."], "values": {"band_gap_by_G₀W₀_from_PBE_in_eV": 5.83, "least_direct_gap_by_G₀W₀_from_PBE_in_eV": 6.06, "excess_of_the_least_direct_gap_over_the_band_gap_by_G₀W₀_from_PBE_in_eV": 0.23}, "structure": {"cell": {"a": 4.468, "c": 6.975}, "sites": [["Ca", "1a", 0, 0, 0], ["I", "2d", "1/3", "2/3", 0.254]], "relaxed_in": "r²SCAN+rVV10", "starting_structure": "a calculated one from the Materials Project"}, "notes_on_the_results": {"notes": ["Band gap by G₀W₀: 5.83 eV, indirect, from Γ to M. The least direct gap is 6.06 eV, at Γ.", "In PBE, G₀W₀'s two edge states lie 3.47 eV apart. With bare exact exchange in place of PBE's exchange and correlation they would lie 11.3 eV apart, so screening takes back 5.5 eV. The quasiparticles' weights Z are 0.79 at the top and 0.80 at the bottom.", "Convergence: 64 k-points, with the screening and the empty bands cut off at 100 eV, give an unconverged 5.76 eV. Extrapolating the mesh, from 32 and 64 points, changes that by −0.01 eV. Extrapolating the basis, by runs with harder PAW files and cutoffs of up to 260 eV on a coarser mesh, and by a remainder that is fitted to higher cutoffs in small cells, changes it by +0.07 eV. The numerical error is about ±0.06 eV, mostly from the basis.", "Spin–orbit coupling narrows r²SCAN's gap by 0.28 eV."], "on_the_method": {"caveats": ["The numerical error is about ±0.06 eV, mostly from the basis."], "uncertainty_of_the_calculation": {"band gap": "0.06 eV"}}}, "run_times": {"this_calculation": ["G₀W₀@PBE quasiparticle energies with their ground state, 6 runs (3 atoms): from 15 s (2×2×2 k-mesh, 296 bands, 100 eV screening cutoff) to 4.2 min (2×2×2 k-mesh, 1,170 bands, 260 eV screening cutoff) on 4 vCPUs (AMD EPYC), summing to 9.5 min.", "r²SCAN+rVV10 single point with band energies (3 atoms, 100 k-points, bands at 9 k-points): 6 s on 4 vCPUs (AMD EPYC).", "r²SCAN single point, 2 runs (3 atoms): 6 s (100 k-points) and 8 s (450 k-points) on 4 vCPUs (Intel Xeon).", "r²SCAN single point with band energies, 3 runs (3 atoms, 100 k-points): from 6 s (bands at 1 k-point) to 9 s (bands at 69 k-points) on 4 vCPUs, summing to 22 s.", "r²SCAN+SOC single point with band energies (3 atoms, 100 k-points, with a search for the band edges over many further k-points): 4 s on 16 vCPUs (AMD EPYC).", "Together these used 42 vCPU-minutes."]}}